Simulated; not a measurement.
{"formula": "Sr3Rh2Pd2As4", "space_group": "P-3m1", "property": "Bader charges", "method": {"name": "r²SCAN, with Bader's analysis of the density", "program": "our DFT code", "known_error": "In our tests on over 100 crystals, our DFT code's and VASP's mean charges of an element differed by 0.01 e in the median, and by about 0.3 e at most, in perchlorates, where our DFT code's match a calculation with all the electrons."}, "notes": ["Sites are numbered by element in the order of the structure's list, and are given only where an element's atoms differ by 0.05 e or more.", "A Bader charge is not an oxidation state: in a salt it's usually smaller, and in an alloy it also counts how the atoms share the space.", "Our own script averages the atoms' charges, and gives any maximum of the density on a bond between two like atoms of a non-metal or metalloid to those atoms.", "Electrons between the atoms, as in an electride, count as an atom's unless the density has a maximum there."], "structure": {"cell": {"a": 4.215, "c": 16.058}, "sites": [["Sr", "1a", 0, 0, 0], ["Sr", "2c", 0, 0, 0.2771], ["Rh", "2d", "1/3", "2/3", 0.4427], ["Pd", "2d", "1/3", "2/3", 0.8595], ["As", "2d", "1/3", "2/3", 0.1406], ["As", "2d", "1/3", "2/3", 0.5909]], "relaxed_in": "r²SCAN", "starting_structure": "a calculated one from the Alexandria database"}, "values": {"mean_charges_e": {"Sr": 1.43, "Rh": -0.27, "Pd": -0.65, "As": -0.61}, "charges_of_unlike_sites_e": {"As1": -0.84, "As2": -0.39}, "mean_basin_volumes_Å3": {"Sr": 18.9, "Rh": 21.5, "Pd": 23.8, "As": 24.8}}, "ground_state": {"method": "r²SCAN", "program": "our DFT code", "energy_above_hull_meV_per_atom": 44, "magnetic_order": "none"}, "run_times": {"this_property": ["Our DFT code, r²SCAN single point with Bader charges (11 atoms, 441 k-points): 50 s on 4 vCPUs (Intel Xeon)."]}}